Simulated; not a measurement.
{"formula": "LaPd4Sn12", "space_group": "Im-3", "property": "Mössbauer parameters", "of": {"nucleus": "119Sn"}, "method": {"name": "r²SCAN", "program": "dft", "known_error": "In our tests its isomer shifts missed 27 measured ones by 0.12 mm/s on average, and its splittings were typically a quarter off, and too large for tin(II)."}, "notes": ["The parameters are for atoms at rest. Velocities are for the γ ray of 23.87 keV. The splitting has the sign of eQVzz, for the excited level's tabulated quadrupole moment Q of −132 mb (Stone, IAEA, INDC(NDS)-0833, 2021).", "The isomer shift is against CaSnO₃ or SnO₂, from the density at the nucleus by a straight line that is fitted to the measured shifts of 27 sites. How well it ranks similar crystals hasn't been tested.", "Spin–orbit coupling is left out, which can move the gradients at and beside Sn. In our tests it moved some heavy elements' by next to nothing, and Bi's in Bi₂Se₃ by over half.", "The remaining notes are on the crystal's structure and ground state.", "r²SCAN puts grey tin, the reference for Sn, about 0.1 eV per atom too far below white tin, the metal (against the real difference in Mehl et al., arXiv:2010.07168). So a metal's formation energy can be about 0.1 eV too high for each Sn atom, as our fit to measured intermetallics also finds, with a wide scatter. That changes its energy above the hull only where elemental Sn is a competing phase."], "structure": {"cell": {"a": 9.447}, "sites": [["La", "2a", 0, 0, 0], ["Pd", "8c", 0.25, 0.25, 0.25], ["Sn", "24g", 0, 0.16, 0.3453]], "relaxed_in": "r²SCAN", "starting_structure": "a calculated one from the Alexandria database"}, "values": {"sites": {"Sn": {"isomer_shift_mm_per_s": 2.22, "quadrupole_splitting_mm_per_s": -0.85, "Vzz_1e21_V_per_m2": 9.96, "asymmetry": 0.43, "Vzz_axis": "at 70° to its shortest bond (to Pd)"}}}, "ground_state": {"method": "r²SCAN", "program": "dft", "energy_above_hull_meV_per_atom": 33, "magnetic_order": "none"}, "notes_on_the_results": {"notes": ["By Löwdin's projections, Sn's valence shell holds 1.50 s and 2.54 p electrons, of which the p orbital along the axis of Vzz holds 0.77 electrons, and the two across it 0.88 each on average. These counts move charge from anions to cations, so they compare only between sites with like neighbours, and to about 0.03 electron. In our tests an imbalance of under 0.2 electron followed the gradient poorly. In a few test crystals an s electron was worth about +3.6 mm/s of shift, and a p electron −0.4."]}, "run_times": {"this_property": ["r²SCAN single point with electric field gradients (17 atoms, 8×8×8 k-mesh): 14 s on 16 vCPUs (Intel Xeon).", "r²SCAN single point with electric field gradients (17 atoms, 6×6×6 k-mesh): 14 s on 4 vCPUs (AMD EPYC).", "r²SCAN single point (17 atoms, 6×6×6 k-mesh): 56 s on 4 vCPUs (Intel Xeon).", "Together these used 8.4 vCPU-minutes."]}}